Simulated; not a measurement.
{"formula": "Na3BiO(OH)4·2H2O", "space_group": "P-1", "property": "spin–orbit splittings at the band edges", "method": {"name": "r²SCAN with spin–orbit coupling", "program": "dft", "known_error": "In our tests on 11 semiconductors with no atom heavier than tellurium, r²SCAN's split-off energies were typically 5% under the measured ones (in Carrier and Wei, arXiv:cond-mat/0403409), while its gaps are usually too narrow, and its spin splittings have had only one test against measurement (Sakano et al., arXiv:1205.3005)."}, "notes": ["The bands, and so the gap, were made self-consistent with spin–orbit coupling, with no atom moved.", "The crystal has an inversion, which with time reversal keeps every level twofold, so no band's spins are split.", "Coordinates of k are in the reciprocal axes of the conventional cell.", "The remaining notes are on the crystal's structure and ground state.", "Without spin–orbit coupling, a wide gap in r²SCAN+rVV10 of an oxide of Bi is typically within about 10% of the measured edge of absorption.", "With spin–orbit coupling a gap in r²SCAN+rVV10 is usually too narrow, so it needn't be nearer the real one than the gap without."], "structure": {"cell": {"a": 6.748, "b": 7.412, "c": 8.024, "alpha": 89.28, "beta": 92.54, "gamma": 64.21}, "sites": [["Na", "2i", 0.0502, 0.1243, 0.3705], ["Na", "2i", 0.2069, 0.3846, 0.633], ["Na", "2i", 0.3075, 0.6384, 0.3584], ["Bi", "2i", 0.4643, 0.8891, 0.6796], ["O", "2i", 0.0886, 0.1228, 0.6565], ["O", "2i", 0.1297, 0.1111, 0.084], ["O", "2i", 0.1808, 0.3794, 0.3502], ["O", "2i", 0.255, 0.701, 0.0655], ["O", "2i", 0.2569, 0.3805, 0.924], ["O", "2i", 0.3305, 0.6419, 0.6597], ["O", "2i", 0.431, 0.8774, 0.4218], ["H", "2i", 0.027, 0.8236, 0.9642], ["H", "2i", 0.0491, 0.1481, 0.7712], ["H", "2i", 0.1273, 0.4127, 0.2351], ["H", "2i", 0.1825, 0.9645, 0.0751], ["H", "2i", 0.2482, 0.496, 0.9931], ["H", "2i", 0.2218, 0.2873, 0.9894], ["H", "2i", 0.3224, 0.618, 0.7776], ["H", "2i", 0.404, 0.6838, 0.0514]], "relaxed_in": "r²SCAN+rVV10", "starting_structure": "a calculated one from the Materials Project"}, "values": {"r²SCAN_gap_without_the_coupling_eV": 4.62, "r²SCAN_gap_with_the_coupling_eV": 4.27, "valence_top_at": "near k = (0.58, 0.25, 0)", "conduction_bottom_at": "near k = (0.02, 0.48, 0.29)", "valence_spin_splitting_meV": 0, "valence_spin_splitting_coefficient_α_eV_Å": 0, "conduction_spin_splitting_meV": 0, "conduction_spin_splitting_coefficient_α_eV_Å": 0}, "ground_state": {"method": "r²SCAN+rVV10", "program": "dft", "energy_above_hull_meV_per_atom": 0, "magnetic_order": "none"}, "notes_on_the_results": {"notes": ["Without the coupling, neither edge is a threefold level that lies clear of the other bands, so no split-off energy is given."]}, "run_times": {"this_property": ["r²SCAN single point, 2 runs (38 atoms): 7 s (36 k-points) and 20 s (120 k-points) on 16 vCPUs (AMD EPYC).", "r²SCAN single point with band energies, 3 runs (38 atoms, 36 k-points): from 8 s (bands at 15 k-points) to 18 s (bands at 132 k-points) on 16 vCPUs (AMD EPYC), summing to 37 s.", "r²SCAN+SOC single point with band energies (38 atoms, 36 k-points, with a search for the band edges over many further k-points): 25 s on 16 vCPUs (AMD EPYC).", "Together these used 24 vCPU-minutes."]}}